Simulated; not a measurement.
{"formula": "Cr2N", "space_group": "P-31m", "property": "relaxed structure and ground state", "method": {"name": "PBEsol", "program": "VASP 6.6.1", "in_general": "The crystal is relaxed with density functional theory in VASP, a plane-wave PAW code, using PBEsol, a GGA functional, with spin. DFT starts from a learned potential's guess (PET-MAD or PET-OMat) where that lies near the starting structure, and from the starting structure too where the guess goes far. A few collinear magnetic orders are tried wherever a moment survives, and the relaxation keeps the starting symmetry unless such an order lowers it. All this is at 0 K, for perfectly ordered crystals, without zero-point energy, spin–orbit coupling, a Hubbard U or long-range dispersion forces. VASP gives the energies, forces and stresses, and our own optimiser moves the atoms and the cell, with the stress corrected for the finite cutoff."}, "values": {"volume_Å3_per_atom": 9.35, "density_g_per_cm3": 6.99, "formation_energy_eV_per_atom": -0.543, "band_gap_eV": 0.0, "magnetic_order": "none"}, "structure": {"cell": {"a": 4.726, "c": 4.351}, "sites": [["Cr", "6k", 0.3264, 0, 0.2533], ["N", "1a", 0, 0, 0], ["N", "2d", "1/3", "2/3", 0.5]], "relaxed_in": "PBEsol", "starting_structure": "a measured one from the Crystallography Open Database", "before_relaxation": {"space_group": "P-31m", "cell": {"a": 4.811, "c": 4.477}, "sites": [["Cr", "6k", 0.333, 0, 0.2491], ["N", "1a", 0, 0, 0], ["N", "2d", "1/3", "2/3", 0.5]]}}, "measured": ["Measured at an unlisted temperature: a = 4.811 Å and c = 4.477 Å (Cabana et al., Inorganic Chemistry, 2004; COD 4311894). The relaxed volume is 6.2% smaller. In the measured cell, the relaxed fractional coordinates put every atom within 0.04 Å of its measured place."], "notes_on_the_results": {"notes": ["Relaxed Cr₂N: space group P-31m, 9 atoms in the primitive cell, 9.35 Å³ per atom, 6.99 g/cm³", "Neighbours: Cr has 3 N (1 at 1.90 and 2 at 1.92 Å) and 12 Cr at 2.64 to 2.76 Å. N1 has 6 Cr at 1.90 Å [NCr₆ octahedron]. N2 has 6 Cr at 1.92 Å [NCr₆ octahedron].", "Formation energy: −0.543 eV per atom, from bcc Cr (space group Im-3m) and N₂ molecules.", "Magnetism: no moments. No lower state came from starting with parallel or opposed spins.", "Band gap (PBEsol): none, so it is a metal. The density of states at the Fermi level, averaged over about 0.1 eV, is 0.99 per eV per atom."]}, "run_times": {"this_calculation": ["VASP, PBEsol single point, 13 runs (9 atoms): from 23 s (324 k-points, light settings) to 5.9 min (7×7×7 k-mesh, spin-polarised, light settings) on 16 vCPUs, summing to 26 min.", "VASP, PBEsol single point, 7 runs (18 atoms, spin-polarised, light settings): from 3.2 min (196 k-points) to 7.6 min (162 k-points) on 32 vCPUs, summing to 34 min.", "The learned potential PET-OMat, finite-difference Hessian to precondition DFT's relaxation, 5 runs (9 atoms): 7 to 10 s each on 4 vCPUs (Intel Xeon), summing to 44 s.", "VASP, PBEsol relaxation, 5 runs (9 atoms): from 2.6 min (9×9×9 k-mesh, 4 steps) to 24 min (252 k-points, spin-polarised, 8 steps) on 16 vCPUs, summing to 49 min.", "VASP, PBEsol single point with band energies (9 atoms, 9×9×9 k-mesh, bands at 176 k-points): 1.8 min on 16 vCPUs (Intel Xeon).", "Together these used 39 vCPU-hours."]}}